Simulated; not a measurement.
{"title": "SiH₂Cl₂(g) → SiH₂Cl* + Cl*, at whichever two nearby dimer atoms give the lowest path (bare Ge and bare Ge) on Si(001)-2×1, with its top two layers of Ge", "sort": "dissociative adsorption", "process": "epitaxy on Si from the vapour, or its doping, pretreatment or contamination", "equation": "SiH₂Cl₂(g) → SiH₂Cl* + Cl*", "surface": "Si(001)-2×1, with its top two layers of Ge: rows of dimers, eight to a cell. It is clean. The site is whichever two nearby dimer atoms give the lowest path (Ge and Ge), which are bare. In the equation, * marks a group on the surface.", "molecules": ["dichlorosilane"], "series": [{"series": "dissociative adsorption, as the top layers change (reaction: SiH₂Cl₂(g) → SiH₂Cl* + Cl*; crystal: Si; face: (001)-2×1; cover of the other sites: none; site: whichever two nearby dimer atoms give the lowest path)", "what_changes": "the top layers", "here": "with its top two layers of Ge, at whichever two nearby dimer atoms give the lowest path (bare Ge and bare Ge)"}, {"series": "dissociative adsorption, as the reaction changes (crystal: Si; face: (001)-2×1; cover of the other sites: none; top layers: with its top two layers of Ge; at whichever two nearby dimer atoms give the lowest path (bare Ge and bare Ge))", "what_changes": "the reaction", "here": "SiH₂Cl₂(g) → SiH₂Cl* + Cl*"}], "method": {"slab": "The slab has 7 atomic layers, and was built at the bulk's r²SCAN+rVV10 lattice constants. Its lowest two layers are held, as is the underside's ending of H. The top's reconstruction and cover were chosen, and weren't tested against others. For this record DFT relaxed all but the 64 held atoms of the slab's 144 (Ge₃₂Si₈₀H₃₂), in a periodic cell of 15.37 by 15.37 Å at 90° (2.36 nm²) that is 27.5 Å high.", "dft": "Plane-wave PAW DFT in our DFT code, with a cutoff of 510 eV (around which the plane waves fade out), the single k-point (0.25, 0.25), Gaussian smearing of 0.02 eV and a dipole correction. Each gas is one molecule in a box, at the same cutoff. Structures were converged on r²SCAN+rVV10's own forces, to 0.03 eV/Å unless a doubt says otherwise, by our optimiser, in which a learned potential only chooses the next point. Each energy is then a single point with a search for lower electronic states, magnetic ones included. The values in HSE06-D3(BJ), rev-vdW-DF2 and RPBE are such single points on r²SCAN+rVV10's structures, and not those methods' own minima or saddles. RPBE has no dispersion term, so can put a state that dispersion binds, as it does a large adsorbed molecule, far too high.", "search": "Paths were searched with the potential PET-MAD (PET-MAD-S 1.6, learned from r²SCAN without spin), with D3(BJ) added. From 10 choices of reacting atoms it relaxed 144 poses with the bonds half made, tried to climb from 19 of them to saddles, and drove the bonds from 10 other starts, and found 10 paths, repeats included. The choices were of these sorts: the two halves go to the two atoms of one dimer; the two halves go to neighbouring atoms of two dimers in one row; the two halves go to facing atoms of two dimer rows; the two halves go to opposite ends of two neighbouring dimers. 3 of the lowest paths were then tried in DFT. The record gives one that runs downhill from the gas if there is one, and otherwise the lowest, preferring those without side reactions. A lower path, or another reaction altogether, may exist. Any barrier between the gas and the path's start wasn't searched for in DFT. For the product, DFT also began from a like step's form, with this step's elements put in and relaxed on a learned potential.", "zero_point_terms": "They are harmonic, from the vibrations of 13 atoms at and around the reacting bonds, with all the others held. Each is for r²SCAN+rVV10's own states, and needn't suit a method whose value is between others.", "warnings": "The optimiser's points go through the program's interface for dynamics, which can warn of a trajectory's energy whenever the search jumps to an unrelated structure. A real change of electronic state at a given structure shows against its single point, and is then listed as a doubt."}, "known_errors": ["This sort of step missed our check against measurements. Against 3 measured activation energies of hydrides' and HCl's sticking on Si(001) and Ge(001), with zero-point terms added and the lowest of our mechanisms for each, r²SCAN+rVV10 was off by 0.33 eV on average (98% of their mean size), and too low in each. On the same structures the error was 0.26 eV (77%) in HSE06-D3(BJ), 0.21 eV (62%) in rev-vdW-DF2, 0.19 eV (57%) in RPBE. An apparent activation energy of sticking is only a rough measure of the saddle's energy from the gas.", "In 94 random steps of this kind, a second search with two to four times the tries found a path more than 0.1 eV lower, or one with no barrier, in 6, where barriers averaged 1.0 eV. Six slower ones hadn't ended, and neither search can find a mechanism that wasn't among its routes.", "On our structures, mostly of non-metals, VASP's single points repeated 133 of r²SCAN+rVV10's barriers to 0.008 eV on average (1% of their mean size), and 159 reaction energies to 0.012 eV (1%). A finer k-mesh moved such values by under 0.01 eV on average (under 1%), and by 0.17 eV at most.", "Energies are electronic ones, extrapolated to no smearing, with no zero-point, thermal or entropy terms and no spin–orbit coupling. They hold for this slab and coverage, and the slab's size wasn't varied for this case."], "reacting_bonds": {"site_and_mechanism": "the two halves go to facing atoms of two dimer rows", "bonds_to_form": ["Si145–Ge10", "Cl146–Ge11"], "bonds_to_break": ["Si145–Cl146"]}, "outcome": "No barrier was found along this path. DFT followed it downhill to the reacted state. It starts 0.25 eV below the reactants apart, with the gas's nearest atom 3.2 Å from one of the surface's. The gas can also stay whole, as the adsorbed complex, and the barrier from that is unknown.", "values": [{"quantity": "barrier from the path's start to its end", "definition": "No saddle was found, in r²SCAN+rVV10. The other methods didn't test that.", "eV": {"r²SCAN+rVV10": 0.0}}, {"quantity": "adsorption energy", "definition": "The energy of the adsorbed complex less that of the reactants apart. It's negative where the gas binds, before it reacts. Only places near the reacting sites were searched.", "eV": {"r²SCAN+rVV10": -0.46, "HSE06-D3(BJ)": -0.62, "rev-vdW-DF2": -0.41, "RPBE": 0.19}, "agreement": "The slab's 3 methods with dispersion agree on the sign, and span 0.21 eV, or 46% of r²SCAN+rVV10's value. RPBE, without dispersion, has the opposite sign to r²SCAN+rVV10.", "zero_point_term_to_add_eV": {"r²SCAN+rVV10": 0.01}}, {"quantity": "reaction energy", "definition": "The energy of the path's end less that of the reactants apart. It's negative where the step releases energy. The product is the minimum in which this path ends, and may not be the lowest.", "eV": {"r²SCAN+rVV10": -1.12, "HSE06-D3(BJ)": -1.25, "rev-vdW-DF2": -0.9, "RPBE": -0.29}, "agreement": "The slab's 3 methods with dispersion agree on the sign, and span 0.35 eV, or 31% of r²SCAN+rVV10's value. RPBE, without dispersion, has the same sign as r²SCAN+rVV10.", "zero_point_term_to_add_eV": {"r²SCAN+rVV10": 0.01}}, {"quantity": "reaction energy to the lowest product found", "definition": "The same equation's energy, to the lowest product found, which DFT relaxed from a form that this or a like step had reached. This case's series take this value. Its route or site, before it relaxed: the two halves go to the two atoms of one dimer. In it Ge11 is bonded to Cl146, Ge27, Ge23 and Ge12; Ge12 is bonded to Si145, Ge28, Ge24 and Ge11; Si145 is bonded to H148, H149, Cl147 and Ge12; Cl146 is bonded to Ge11.", "eV": {"r²SCAN+rVV10": -1.53, "HSE06-D3(BJ)": -1.71, "rev-vdW-DF2": -1.26, "RPBE": -0.62}, "agreement": "The slab's 3 methods with dispersion agree on the sign, and span 0.45 eV, or 29% of r²SCAN+rVV10's value. RPBE, without dispersion, has the same sign as r²SCAN+rVV10."}], "states": {"about": "All of these are r²SCAN+rVV10's, unless a key names another method. An atom's number is its place in the cell, and a bonded neighbour is any atom within about 1.3 times the sum of the covalent radii, which at a saddle can be a mere contact. Energies count from the surface before the step, with any arriving gas far away. Stiff vibrations are the harmonic ones above 1300 cm⁻¹, of the atoms around the reacting bonds alone. Bader's charges are left out where their basins were doubtful, and on a slab with covalent bonds between like atoms, where their signs can mislead. Löwdin's are on another scale, and are too positive by the electrons that their orbitals miss, as their mean shows. A slab's gap and edges are those of the whole thin slab at its k-points, surface states and underside included, so they aren't the material's own. Those points omit Γ, so they can overstate even the slab's gap, and serve only to compare states. Where a molecule has no bound empty level, its LUMO is a state of its box. The dipole is the whole cell's, and is positive where its positive end is on top.", "in_order": [{"state": "the surface before the step", "is": "a minimum", "bonded_neighbours_Å": {"Ge10": "Ge22 2.50, Ge26 2.50, Ge9 2.52", "Ge11": "Ge27 2.40, Ge23 2.40, Ge12 2.52"}, "loewdin_charges_e": {"Ge10": -0.08, "Ge11": 0.23, "mean of all atoms": 0.04}, "gap_eV": {"r²SCAN+rVV10": 0.76, "HSE06-D3(BJ)": 1.14}, "band_edges_from_the_vacuum_eV": {"r²SCAN+rVV10": {"highest_filled": -5.04, "lowest_empty": -4.28}, "HSE06-D3(BJ)": {"highest_filled": -5.16, "lowest_empty": -4.02}}, "dipole_e_Å": 0.0}, {"state": "the arriving gas", "is": "a molecule of SiH₂Cl₂", "lengths_Å": {"Si145–Cl146": 2.04}, "stiff_vibrations_per_cm": [2268, 2280], "bonded_neighbours_Å": {"Si145": "H148 1.47, H149 1.47, Cl146 2.04, Cl147 2.04", "Cl146": "Si145 2.04"}, "loewdin_charges_e": {"Si145": 0.97, "Cl146": -0.24, "mean of all atoms": 0.07}, "homo_lumo_gap_eV": {"r²SCAN+rVV10": 7.38, "HSE06-D3(BJ)": 8.03}}, {"state": "the adsorbed complex", "is": "a minimum off the path, the lowest that was found with the gas whole, which may lie at another site", "energy_eV": -0.46, "lengths_Å": {"Si145–Cl146": 2.07, "Cl146–Ge11": 2.95, "Si145–Ge10": 3.74}, "stiff_vibrations_per_cm": [2258, 2292], "bonded_neighbours_Å": {"Ge10": "Ge22 2.49, Ge26 2.49, Ge9 2.51", "Ge11": "Ge27 2.41, Ge23 2.41, Ge12 2.54", "Si145": "H149 1.47, H148 1.47, Cl147 2.04, Cl146 2.07", "Cl146": "Si145 2.07"}, "loewdin_charges_e": {"Ge10": -0.13, "Ge11": 0.22, "Si145": 0.92, "Cl146": -0.18, "mean of all atoms": 0.04}, "gap_eV": {"r²SCAN+rVV10": 0.77, "HSE06-D3(BJ)": 1.15}, "dipole_e_Å": 0.08}, {"state": "the path's start", "is": "no minimum, but the point from which DFT's free relaxation began, as the potential's search placed it", "energy_eV": -0.25, "lengths_Å": {"Si145–Ge10": 4.12, "Cl146–Ge11": 4.75, "Si145–Cl146": 2.04}}, {"state": "the path's end", "is": "a minimum", "energy_eV": -1.12, "lengths_Å": {"Si145–Ge10": 2.37, "Cl146–Ge11": 2.24, "Si145–Cl146": 3.69}, "stiff_vibrations_per_cm": [2229, 2252], "bonded_neighbours_Å": {"Ge10": "Si145 2.37, Ge22 2.41, Ge26 2.41, Ge9 2.48", "Ge11": "Cl146 2.24, Ge23 2.43, Ge27 2.43, Ge12 2.59", "Si145": "H148 1.48, H149 1.48, Cl147 2.08, Ge10 2.37", "Cl146": "Ge11 2.24"}, "loewdin_charges_e": {"Ge10": -0.02, "Ge11": 0.28, "Si145": 0.68, "Cl146": -0.31, "mean of all atoms": 0.04}, "gap_eV": {"r²SCAN+rVV10": 0.53, "HSE06-D3(BJ)": 0.89}, "dipole_e_Å": -0.22}]}, "structures": {"about": "Positions in Å of the reacting groups and the atoms that hold them, with the vacuum along +z. The slab is periodic in its plane, so two bonded atoms may be printed a cell apart. The minima and saddles are r²SCAN+rVV10's.", "the path's start": "Ge9 0.97 7.68 14.68; Ge10 3.33 7.69 15.54; Ge11 8.66 7.68 14.69; Ge12 11.03 7.69 15.54; Ge22 3.79 5.90 13.85; Ge23 7.74 5.63 13.85; Ge26 3.79 9.48 13.85; Ge27 7.74 9.74 13.85; Si145 6.01 7.18 18.62; Cl146 7.92 7.09 19.34; Cl147 5.15 5.33 18.68; H148 5.23 8.09 19.47; H149 6.08 7.63 17.22", "the path's end": "Ge9 0.77 7.69 14.65; Ge10 3.21 7.69 15.07; Ge11 8.42 7.68 15.03; Ge12 10.95 7.69 15.60; Ge22 3.84 5.77 13.77; Ge23 7.78 5.67 13.84; Ge26 3.84 9.62 13.75; Ge27 7.78 9.70 13.84; Si145 3.52 7.79 17.42; Cl146 7.17 7.67 16.89; Cl147 1.59 8.01 18.16; H148 4.29 8.98 17.84; H149 4.08 6.54 17.97"}, "run_times": ["relaxations with the learned potential PET-MAD and D3(BJ) (144 atoms): 44 s on 8 vCPUs (AMD EPYC).", "r²SCAN+rVV10 relaxation in our DFT code, with the learned potential PET-MAD choosing the steps, 14 runs (144 to 151 atoms): 75 to 615 s each on 16 vCPUs (AMD EPYC, AMD EPYC 9755, Intel Xeon, Intel Xeon Platinum 8488C).", "r²SCAN+rVV10 single point in our DFT code, with a search for lower electronic states, 13 runs (144 to 149 atoms): 136 to 392 s each on 16 vCPUs (AMD EPYC, AMD EPYC 9755, Intel Xeon, Intel Xeon 6975P-C, Intel Xeon Platinum 8488C).", "search for the step's paths with the learned potential PET-MAD and D3(BJ) (149 atoms): 2,956 s on 16 vCPUs (AMD EPYC).", "r²SCAN+rVV10 relaxation of a molecule in our DFT code, with the learned potential PET-MAD choosing the steps (5 atoms): 17 s on 8 vCPUs (AMD EPYC).", "r²SCAN+rVV10 single point of a molecule in our DFT code, with a search for lower electronic states (5 atoms): 21 s on 8 vCPUs (AMD EPYC).", "r²SCAN+rVV10 search for saddles and their ends in our DFT code, with the learned potential PET-MAD choosing the steps (149 atoms): 2,436 s on 16 vCPUs (AMD EPYC).", "rev-vdW-DF2 single point in our DFT code, with a search for lower electronic states, 2 runs (144 to 149 atoms): 121 to 128 s each on 16 vCPUs (AMD EPYC, Intel Xeon 6975P-C).", "RPBE single point in our DFT code, with a search for lower electronic states, 2 runs (144 to 149 atoms): 107 to 224 s each on 16 vCPUs (AMD EPYC, AMD EPYC 9755).", "HSE06-D3(BJ) single point in our DFT code, with a search for lower electronic states (149 atoms): 30 s on one H100.", "rev-vdW-DF2 single point of a molecule in our DFT code, with a search for lower electronic states (5 atoms): 11 s on 8 vCPUs (AMD EPYC).", "RPBE single point of a molecule in our DFT code, with a search for lower electronic states (5 atoms): 7 s on 8 vCPUs (AMD EPYC).", "HSE06-D3(BJ) single point of a molecule in our DFT code, with a search for lower electronic states (5 atoms): 16 s on 8 vCPUs (AMD EPYC).", "HSE06-D3(BJ) single point in our DFT code, with a search for lower electronic states (144 atoms): 22 s on one H200.", "rev-vdW-DF2 single points on 2 structures in our DFT code, with a search for lower electronic states (149 atoms): 274 s on 16 vCPUs (AMD EPYC).", "RPBE single points on 2 structures in our DFT code, with a search for lower electronic states (149 atoms): 156 s on 16 vCPUs (AMD EPYC).", "HSE06-D3(BJ) single points on 2 structures in our DFT code, with a search for lower electronic states (149 atoms): 57 s on one H200.", "r²SCAN+rVV10 force constants by finite differences in our DFT code, 3 runs (144 to 149 atoms): 704 to 1,776 s each on 16 vCPUs (AMD EPYC).", "r²SCAN+rVV10 force constants by finite differences in our DFT code (5 atoms): 58 s on 8 vCPUs (AMD EPYC).", "search for the lowest product with the learned potential PET-MAD and D3(BJ) (149 atoms): 586 s on 16 vCPUs (AMD EPYC)."]}